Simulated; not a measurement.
{"formula": "TiH2Se2", "space_group": "C2/m", "property": "Bader charges", "method": {"name": "r²SCAN+rVV10, with Bader's analysis of the density", "program": "our DFT code", "known_error": "In our tests on over 100 crystals, our DFT code's and VASP's mean charges of an element differed by 0.01 e in the median, and by about 0.3 e at most, in perchlorates, where our DFT code's match a calculation with all the electrons."}, "notes": ["A Bader charge is not an oxidation state: in a salt it's usually smaller, and in an alloy it also counts how the atoms share the space.", "Our own script averages the atoms' charges, and gives any maximum of the density on a bond between two like atoms of a non-metal or metalloid to those atoms.", "Electrons between the atoms, as in an electride, count as an atom's unless the density has a maximum there."], "structure": {"cell": {"a": 6.127, "b": 3.538, "c": 8.828, "beta": 90.8}, "sites": [["Ti", "2a", 0, 0, 0], ["H", "4i", 0.0453, 0, 0.5286], ["Se", "4i", 0.33, 0, 0.8273]], "relaxed_in": "r²SCAN+rVV10", "starting_structure": "a calculated one from the Alexandria database"}, "values": {"mean_charges_e": {"Ti": 1.71, "H": 0.0, "Se": -0.85}, "mean_basin_volumes_Å3": {"Ti": 9.5, "H": 10.2, "Se": 31.5}}, "ground_state": {"method": "r²SCAN+rVV10", "program": "our DFT code", "energy_above_hull_meV_per_atom": 23, "magnetic_order": "none"}, "notes_on_the_results": {"notes": ["The basins leave out 3% of the cell, where the density is under 0.001 electrons per bohr³."]}, "run_times": {"this_property": ["Our DFT code, r²SCAN+rVV10 single point with Bader charges (5 atoms, 960 k-points): 12 s on 16 vCPUs (Intel Xeon)."]}}